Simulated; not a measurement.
{"formula": "Rh3As2", "space_group": "P2_1/m", "property": "relaxed structure and formation energy", "method": {"name": "r²SCAN", "program": "dft", "known_error": "On compounds other than oxides and halides in our tests, it missed measured formation enthalpies by 0.06 eV per atom and volumes by 1.6% on average. Its competing phases and elements may have used any of our builds. Put on one zero, their energies agreed within 0.13 meV per atom in nine of ten, but about one magnetic run in fifty ended in another state."}, "notes": ["A learned potential took the relaxation's first steps, and DFT finished it. No distortion of lower symmetry was looked for, except any that an order of spins or orbitals brings, so the crystal may be unstable against one.", "The hull is built from a list of measured and predicted phases of these elements, in the same method. Most of those were relaxed by a learned potential and then loosely by DFT, which in a few left the potential's cell as it was.", "In our tests the cohesive energies of 22 transition metals missed by 0.4 eV per atom on average, and a compound carries its elements' errors in proportion.", "The states at the Fermi level are averaged over about 0.1 eV.", "A label such as Rh1 counts that element's sites, in the structure's order.", "The formation energy is relative to fcc Rh and black As (not its usual form)."], "caution": "Some of these results are doubtful; see the notes after them.", "structure": {"cell": {"a": 6.034, "b": 3.794, "c": 7.874, "beta": 102.49}, "sites": [["Rh", "2e", 0.0235, 0.25, 0.124], ["Rh", "2e", 0.3564, 0.25, 0.885], ["Rh", "2e", 0.9543, 0.25, 0.6164], ["As", "2e", 0.7298, 0.25, 0.842], ["As", "2e", 0.7674, 0.25, 0.3187]], "relaxed_in": "r²SCAN", "before_relaxation": {"source": "a calculated one from the Alexandria database", "space_group": "P2_1/m", "cell": {"a": 6.079, "b": 3.831, "c": 7.948, "beta": 102.66}, "sites": [["Rh", "2e", 0.0236, 0.25, 0.1243], ["Rh", "2e", 0.3551, 0.25, 0.8877], ["Rh", "2e", 0.9535, 0.25, 0.6161], ["As", "2e", 0.7286, 0.25, 0.8417], ["As", "2e", 0.7658, 0.25, 0.3181]]}}, "values": {"formation_energy_eV_per_atom": -0.442, "energy_above_hull_meV_per_atom": 91, "cohesive_energy_eV_per_atom": 4.85, "band_gap_eV": 0.0, "states_at_fermi_level_per_eV_per_atom": 0.4, "unenhanced_sommerfeld_coefficient_mJ_per_K2_per_mol_of_atoms": 0.95, "density_g_per_cm3": 8.65, "volume_Å3_per_atom": 17.6, "magnetic_order": "none", "dimensions_of_bonding": 3, "is_polar": false, "nearest_neighbours_Å": {"Rh–As": 2.35}, "neighbours": {"Rh1": "4 As (2 at 2.39, 1 at 2.40 and 1 at 2.52 Å) and 7 Rh at 2.69 to 3.04 Å [RhAs₄ tetrahedron, angles 98 to 114°]", "Rh2": "5 As (1 at 2.35, 2 at 2.49 and 2 at 3.00 Å) and 6 Rh at 2.85 to 3.04 Å", "Rh3": "4 As (1 at 2.37, 1 at 2.46 and 2 at 2.51 Å) and 5 Rh (4 at 2.77 and 1 at 2.85 Å) [RhAs₄ tetrahedron, angles 98 to 120°]", "As1": "7 Rh (5 at 2.35 to 2.52 and 2 at 3.00 Å)", "As2": "6 Rh at 2.37 to 2.51 Å"}, "lowest_mixture_of_other_formulas": [{"formula": "Rh2As", "space_group": "Fm-3m", "share_of_atoms": 0.8, "formation_energy_eV_per_atom": -0.525, "structure_is_from": "the Materials Project"}, {"formula": "RhAs2", "space_group": "P2_1/c", "share_of_atoms": 0.2, "formation_energy_eV_per_atom": -0.568, "structure_is_from": "the Materials Project"}], "energy_above_that_mixture_meV_per_atom": 91}, "notes_on_the_results": {"notes": ["Through its 4 As, Rh1 shares edges with 7 Rh, and corners with 9 Rh (Rh–As–Rh 104 to 129°). Through its 5 As, Rh2 shares edges with 8 Rh, and corners with 12 Rh (Rh–As–Rh 113 to 143°). Through its 4 As, Rh3 shares edges with 5 Rh, and corners with 11 Rh (Rh–As–Rh 98 to 143°).", "Another structure of this formula, one from Alexandria in space group P-4m2, lies 38 meV per atom below the crystal. That structure has a formation energy of −0.480 eV per atom and 15.5 Å³ per atom, and is listed with 5 atoms in its primitive cell. On its own mesh of k-points, that structure's gap is zero in r²SCAN.", "No lower state came from starting with parallel or opposed spins."]}, "run_times": {"relaxation_and_ground_state": ["The learned potential PET-MAD, first guess at the structure, which DFT may not use (10 atoms): 17 s on 4 vCPUs (AMD EPYC).", "r²SCAN single point, 4 runs (10 atoms): from 14 s (180 k-points, light settings) to 18 s (60 k-points, spin-polarised) on 4 vCPUs (Intel Xeon), summing to 63 s.", "r²SCAN single point, 9 runs: from 4 s (10 atoms, 180 k-points, spin-polarised, light settings) to 26 s (20 atoms, 96 k-points, spin-polarised, light settings) on 16 vCPUs, summing to 2.3 min.", "r²SCAN relaxation (10 atoms, 240 k-points, 6 steps): 19 s on 16 vCPUs (Intel Xeon).", "r²SCAN single point with band energies (10 atoms, 270 k-points, bands at 356 k-points): 22 s on 16 vCPUs (Intel Xeon).", "Together these used 53 vCPU-minutes."]}}